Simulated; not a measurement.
{"formula": "TaNbRuRh", "space_group": "I-4m2", "property": "Mössbauer parameters", "of": {"nucleus": "99Ru"}, "method": {"name": "r²SCAN", "program": "dft", "known_error": "In our tests its isomer shifts missed 11 measured ones by 0.06 mm/s on average, of a range of 1.9."}, "notes": ["The parameters are for atoms at rest. Velocities are for the γ ray of 89.4 keV. The coupling is eQVzz, for the excited level's tabulated quadrupole moment Q of +231 mb (Stone, IAEA, INDC(NDS)-0833, 2021).", "The isomer shift is against Ru metal, from the density at the nucleus by a straight line that is fitted to the measured shifts of 11 sites. Four of those are complex ions, which we calculated in salts of our own choice. We haven't compared this nucleus's calculated couplings with measured ones.", "Spin–orbit coupling is left out, which can move the gradients at and beside Ta. In our tests it moved some heavy elements' by next to nothing, and Bi's in Bi₂Se₃ by over half."], "structure": {"cell": {"a": 4.153, "c": 7.291}, "sites": [["Ta", "2a", 0, 0, 0], ["Nb", "2b", 0, 0, 0.5], ["Ru", "2c", 0, 0.5, 0.25], ["Rh", "2d", 0, 0.5, 0.75]], "relaxed_in": "r²SCAN", "starting_structure": "a calculated one from the Alexandria database"}, "values": {"sites": {"Ru": {"isomer_shift_mm_per_s": 0.06, "quadrupole_coupling_mm_per_s": 0.2, "Vzz_1e21_V_per_m2": 2.61, "asymmetry": 0, "Vzz_axis": "along c"}}}, "ground_state": {"method": "r²SCAN", "program": "dft", "energy_above_hull_meV_per_atom": 99, "magnetic_order": "none"}, "notes_on_the_results": {"notes": ["By Löwdin's projections, Ru's d orbitals hold 7.33 electrons, and dxy + dx²−y² − (dxz + dyz)/2 − dz² is 0.00, with z along the axis of Vzz. These counts move charge from anions to cations, so they compare only between sites with like neighbours, and to about 0.03 electron. A positive imbalance makes Vzz more positive, but uneven p orbitals, which aren't counted, often outweigh it."]}, "run_times": {"this_property": ["r²SCAN single point with electric field gradients (4 atoms, 16,000 k-points): 20 s on 16 vCPUs (AMD EPYC).", "r²SCAN single point with electric field gradients (4 atoms, 6,400 k-points): 59 s on 4 vCPUs (Intel Xeon).", "r²SCAN single point (4 atoms, 3,456 k-points): 34 s on 4 vCPUs (AMD EPYC).", "Together these used 12 vCPU-minutes."]}}